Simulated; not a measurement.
{"fragment": "Ru(PF3)4", "formula": "RuP4F12", "face": "CsCl-type RuSi(110)", "about": "Part of a network of reactions for the thermal atomic layer deposition of RuSi on itself. The slab was cut from the crystal at rev-vdW-DF2's lattice (a = 2.931 Å), and is 6.3 Å thick, with its lowest 50% of atoms held and Ru and Si outermost. In rev-vdW-DF2 it had the lowest surface energy of 8 endings of 5 low-index faces that aren't polar, each in its smallest cell, at chemical potentials midway between those of the film's equilibria with its two neighbouring solids. In rev-vdW-DF2's tests of this slab with Cl, CO and an adatom, a finer k-mesh than the energies' moved an energy of adsorption by up to 0.03 eV (1.5%), a wider cell (where the site was the same) by 0.02 eV (1.1%), and more held layers by 0.04 eV (2.2%), where the percentages are of those energies' mean size. The film is taken to be this form of the crystal, though it may grow in another, or be amorphous.", "method": "Plane-wave PAW DFT. rev-vdW-DF2 made the structures and vibrations, from starts that learned potentials proposed, and r²SCAN+rVV10, optB88-vdW and RPBE are single points on those structures. optB88-vdW is close kin to rev-vdW-DF2, so their agreement shows little, and RPBE has no dispersion, so it binds large fragments too weakly. A star marks what is adsorbed. Each fragment is alone in its cell on a clean face, where a film that grows is crowded and rough. Energies are electronic, with no zero-point energy unless they say so. The slab is Ru56Si56, with its lowest 56 atoms held, in a cell of 1.70 nm² by 25 Å, with a dipole correction. Its k-mesh is 2×2 shifted for structures and 3×3 for energies, which are extrapolated from a Gaussian smearing of 0.2 eV. Each energy had a search for lower electronic states. rev-vdW-DF2's also tested for a magnet, and the other methods have spin only where it found one. Free molecules and solids were relaxed in rev-vdW-DF2 too, in cells and meshes of their own, and each method has one cutoff for them and the slab. Atoms count as bonded within 1.22 times the sum of their covalent radii plus 0.1 Å, and hollows of different stacking aren't told apart. Wavenumbers are with the slab held still, so by the reduced mass the stretch of a bond to one of its atoms is too low, by up to about half where that atom is much the lighter.", "search": "The learned potential PET-MAD relaxed 64 starts, which were made by docking it at random sites. It then tried 32 changes to the lowest. Another learned potential relaxed 96 more starts. DFT relaxed 3 of the proposed structures.", "known_errors": ["Against 9 binding energies of H, O and small molecules on Ru, Rh and Ir, derived from measurements, the mean absolute error was 0.33 eV (29% of the mean size) in rev-vdW-DF2, 0.49 (43%) in r²SCAN+rVV10, 0.33 (29%) in optB88-vdW and 0.29 (25%) in RPBE. In rev-vdW-DF2, all of them were too strong. RPBE's error is mostly that of NH₃ and two alkanes, which it binds too weakly or not at all. In rev-vdW-DF2, 7 differences between them of over 0.2 eV (0.61 on average) were 25% off, and 100% had the right sign. So rev-vdW-DF2 missed our pass mark (0.2 eV and 25%, with differences under 50% off and 85% right in sign). Trends between faces are barely tested. No measured case had a halogen, a precursor or a large ligand, or was on Mo or a compound.", "In all 26 whole reactions that were checked against tabulated enthalpies (of metal halides, carbonyls and RuO₄), all four methods put the way from the gaseous precursor to the film too far uphill, by a mean 1.6 to 1.9 eV a molecule (47% to 57% of the mean size). Their spread doesn't show this error, and how it's shared among the steps is unknown.", "A random 75 early fragments were searched again, about three times as hard and from another seed. In rev-vdW-DF2 that found a state over 0.1 eV lower (3% of a mean formation energy) in 6 of them, by at most 0.8 eV. The larger ones among them had had about 50 to 65 starts on PET-MAD, where later ones have 112."], "first_starts_that_became_something_else_on_PET-MAD": {"Ru(PF2)(PF3)3* + F*": 19, "Ru(PF2)2(PF3)2* + 2 F*": 9, "Ru(PF3)3* + PF3*": 8, "Ru(PF2)(PF)(PF3)2* + 3 F*": 3, "others": 19}, "formation_energy_eV": {"reaction": "Ru(solid) + 12 HF(g) + 4 PH3(g) → Ru(PF3)4* + 12 H2(g)", "rev-vdW-DF2": -8.91, "r²SCAN+rVV10": -10.22, "optB88-vdW": -9.55, "RPBE": -4.75, "range": "5.47 eV, 65% of their mean size (1.31 eV without RPBE)", "signs": "agree"}, "in_rev-vdW-DF2": {"bonded": "Ru to 2 Ru and 2 Si; P to 1 Ru (×2)", "bonds_to_the_slab_Å": {"Ru1–Si(s)": [2.52, 2.52], "Ru1–Ru(s)": [2.96, 2.96], "P7–Ru(s)": [2.52], "P11–Ru(s)": [2.52]}, "own_bonds_Å": {"Ru1–P3": 2.28, "F2–P3": 1.57, "P3–F4": 1.58, "P3–F5": 1.58, "Ru1–P7": 2.42, "F6–P7": 1.64, "P7–F8": 1.6, "P7–F9": 1.6, "Ru1–P11": 2.42, "F10–P11": 1.6, "P11–F12": 1.64, "P11–F13": 1.6, "Ru1–P15": 2.28, "F14–P15": 1.58, "P15–F16": 1.57, "P15–F17": 1.58}, "bader_charge_e": -0.54, "bader_charges_e": {"Ru1": -0.12, "F2": -0.78, "P3": 2.38, "F4": -0.8, "F5": -0.8, "F6": -0.79, "P7": 2.18, "F8": -0.81, "F9": -0.8, "F10": -0.81, "P11": 2.18, "F12": -0.79, "F13": -0.81, "F14": -0.8, "P15": 2.38, "F16": -0.78, "F17": -0.8}, "work_function_eV": {"clean": 5.13, "with_it": 5.55}, "d_band_centre_of_the_bonded_atoms_when_clean_eV": -1.32, "largest_move_of_a_slab_atom_Å": 0.14, "wavenumbers_cm-1": "21 40 42 49 52 59 65 86 93 99 106 107 120 128 141 161 167 183 187 189 195 203 208 212 251 256 298 300 328 351 354 363 364 420 425 472 481 490 503 663 673 728 737 770 773 795 812 819 820 839 871", "poses_and_their_eV_above_it_on_the_structures_mesh": [["Ru to 2 Ru and 2 Si; P to 1 Ru (×2)", 0.0], ["Ru to 2 Ru and 1 Si", 0.44]], "structure_Å": "Ru1 0.00 0.00 2.03; F2 -1.44 -0.99 4.90; P3 -1.54 -1.06 3.34; F4 -1.72 -2.63 3.21; F5 -3.07 -0.68 3.20; F6 1.24 -1.79 4.10; P7 1.35 -1.95 2.48; F8 0.88 -3.47 2.61; F9 2.94 -2.06 2.62; F10 -0.88 3.47 2.61; P11 -1.35 1.95 2.48; F12 -1.24 1.79 4.10; F13 -2.94 2.06 2.62; F14 3.07 0.68 3.20; P15 1.54 1.06 3.34; F16 1.44 0.99 4.90; F17 1.72 2.63 3.21; Si(s) 1.22 0.87 0.01; Si(s) -1.22 -0.87 0.01; Ru(s) 1.23 -1.74 -0.03; Ru(s) -1.23 1.74 -0.03"}, "run_times": ["a search for a fragment's poses with the learned potential PET-MAD (129 atoms): 481 s on 16 vCPUs (AMD EPYC).", "relaxations with a learned potential, and not DFT (129 atoms): 22 s on one shared H100.", "rev-vdW-DF2 relaxation of a slab, 4 runs (112 to 129 atoms): 51 to 458 s each on 16 vCPUs (AMD EPYC).", "rev-vdW-DF2 single point on a slab, with a search for lower electronic states, 3 runs (112 to 129 atoms): 32 to 483 s each on 16 vCPUs (AMD EPYC).", "r²SCAN+rVV10 single point on a slab, with a search for lower electronic states, 2 runs (112 to 129 atoms): 232 to 281 s each on 16 vCPUs (AMD EPYC).", "optB88-vdW single point on a slab, with a search for lower electronic states, 2 runs (112 to 129 atoms): 64 s each on 16 vCPUs (AMD EPYC).", "RPBE single point on a slab, with a search for lower electronic states, 2 runs (112 to 129 atoms): 51 to 53 s each on 16 vCPUs (AMD EPYC).", "rev-vdW-DF2 force constants of an adsorbate by finite differences in the DFT code, 3 runs (129 atoms): 803 to 871 s each on 16 vCPUs (AMD EPYC)."]}